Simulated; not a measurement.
{"formula": "VCrPt6", "space_group": "P-6m2", "property": "orbital make-up of the electronic states", "method": {"name": "r²SCAN, with Löwdin's projections of the states", "program": "our DFT code", "known_error": "In our tests on 61 crystals, our DFT code and VASP agreed within 0.05 eV on a centre and 1 point on a share nine times in ten, but another choice of orbitals often changes a share by 10 to 60% of itself, and typically moves a centre by 0.1 eV, or by 0.3 for an early metal's d and 0.7 for a metal's p."}, "notes": ["Our DFT code projects the states on free atoms' orbitals, made orthogonal by Löwdin's method, and our own script averages over energy, so counts and shares are approximate.", "A shell's centre is the mean energy of the middle 80% of its filled states, over all its element's atoms, and its marks are the means around their 10% and 90% points. Its count includes its share of the bonds, so a formally empty shell has one too.", "Energies are from the Fermi level, and states are counted down to −12 eV, or −17 for V 3d and Cr 3d. A shell may have gaps between its marks, so its centre is a mean and needn't be a level. Weight in a distant band can pull a mark far out, and the centre too.", "Densities of states are of both spins, and are converged to about 5%, except beside narrow peaks and in dips. Those at the Fermi level are averaged over about 0.1 eV, so beside a steep edge they take in its tail.", "The rest of the states lies in shells that aren't named, such as most elements' outer s, or in no orbital, as between the atoms. Most metals' empty p shells aren't projected on, so their neighbours' counts and shares take in part of that weight.", "These states are calculated without spin–orbit coupling, which would split Pt 5d.", "The remaining notes are on the crystal's structure and ground state.", "r²SCAN puts the magnetic metals Cr, Fe and Co too low in energy beside many of their compounds, so one that has been made can seem unstable, most of all where that element is among its competing phases.", "r²SCAN can give a metal moments that are too large, or that the real one lacks, and can choose the wrong order."], "caution": "The crystal's structure or ground state is in some doubt; see the notes after the results.", "structure": {"cell": {"a": 5.495, "c": 4.538}, "sites": [["V", "1a", 0, 0, 0], ["Cr", "1d", "1/3", "2/3", 0.5], ["Pt", "3j", 0.4989, 0.5011, 0], ["Pt", "3k", 0.8353, 0.1647, 0.5]], "relaxed_in": "r²SCAN", "starting_structure": "a calculated one from the Open Quantum Materials Database"}, "values": {"filled_shells": {"V 3d": {"electrons_per_atom": 3.7, "centre_eV": -2.35, "lower_mark_eV": -5.7, "upper_mark_eV": -0.3}, "Cr 3d": {"electrons_per_atom": 4.9, "centre_eV": -2.12, "lower_mark_eV": -5.4, "upper_mark_eV": -0.3}, "Pt 5d": {"electrons_per_atom": 8.9, "centre_eV": -3.72, "lower_mark_eV": -6.1, "upper_mark_eV": -1.0}}, "states_at_the_fermi_level_per_eV_per_atom": 1.3, "mean_states_per_eV_per_atom_in_ranges_from_the_fermi_level": {"−1.5 to 0 eV": 0.96, "−0.3 to 0 eV": 1.24, "0 to 0.3 eV": 1.05, "0 to 1.5 eV": 0.75}, "shares_at_the_fermi_level_percent": {"Pt 5d": 62, "V 3d": 16, "Cr 3d": 15, "the rest": 7}, "states_at_the_fermi_level_per_eV_per_atom_of_its_element": {"V 3d": 1.68, "Cr 3d": 1.57, "Pt 5d": 1.08}}, "ground_state": {"method": "r²SCAN", "program": "our DFT code", "energy_above_hull_meV_per_atom": 67, "magnetic_order": "ferrimagnetic", "kind_of_order_is_decided_in_this_method": false}, "notes_on_the_results": {"notes": ["Within 1.5 eV of the Fermi level the density of states, per eV and atom and averaged over about 0.1 eV, is highest (1.34) at −0.30 eV. Within 1.5 eV of the Fermi level it is lowest (0.51) at +1.10 eV.", "The remaining notes are on the crystal's structure and ground state.", "The crystal lies 67 meV per atom above another structure of this formula, one from Alexandria in space group P4/mmm.", "The magnetic order is undecided, since the lowest states are too close to rank with confidence.", "In its magnetic order, a distortion shifts atoms by up to 0.01 Å, which is averaged out in the structure that is given."]}, "run_times": {"this_property": ["Our DFT code, r²SCAN single point with density of states (16 atoms, 256 k-points, 1,568-point k-mesh for the density of states, spin-polarised): 1.8 min on 16 vCPUs (AMD EPYC)."]}}